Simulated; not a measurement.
{"formula": "Y4Sc3Rh2", "space_group": "C2/m", "property": "electric field gradients and quadrupole couplings", "method": {"name": "r²SCAN", "program": "dft", "known_error": "These runs use the DFT code's usual PAW data, as the ground state did."}, "notes": ["The gradients are for atoms at rest. Vzz is the tensor's principal value of largest size. A coupling is the size of eQVzz/h, for the isotope's tabulated quadrupole moment Q (Stone, IAEA, INDC(NDS)-0833, 2021). A site's number counts its element's sites in the structure's order.", "The gradients are those of the magnetic state, whose order, uneven filling of the orbitals or slight distortion can give a site a gradient or an asymmetry that the structure's symmetry forbids. Where it makes a site's atoms differ, the largest is given. An NQR line leaves out the hyperfine field of that order, which would split it."], "caution": "Some of these results are doubtful; see the notes after them.", "values": {"sites": {"Y1": {"Vzz_1e21_V_per_m2": -3.2, "asymmetry": 0.37}, "Y2": {"Vzz_1e21_V_per_m2": 3.85, "asymmetry": 0.64}, "Sc1": {"Vzz_1e21_V_per_m2": 2.52, "asymmetry": 0.31, "Vzz_axis": "at 86° to its shortest bond (to Rh)", "isotope": "45Sc", "quadrupole_coupling_size_MHz": 13.4, "highest_NQR_line_MHz": 2.85}, "Sc2": {"Vzz_1e21_V_per_m2": 2.83, "asymmetry": 0.1, "Vzz_axis": "at 82° to its shortest bond (to Rh)", "isotope": "45Sc", "quadrupole_coupling_size_MHz": 15.1, "highest_NQR_line_MHz": 3.22}, "Rh": {"Vzz_1e21_V_per_m2": 6.06, "asymmetry": 0.13}}}, "structure": {"cell": {"a": 16.101, "b": 3.664, "c": 8.48, "beta": 112.5}, "sites": [["Y", "4i", 0.2293, 0, 0.1613], ["Y", "4i", 0.3819, 0, 0.6145], ["Sc", "2a", 0, 0, 0], ["Sc", "4i", 0.0712, 0, 0.6917], ["Rh", "4i", 0.3868, 0, 0.0685]], "relaxed_in": "r²SCAN", "starting_structure": "a calculated one from the Alexandria database"}, "ground_state": {"method": "r²SCAN", "program": "dft", "energy_above_hull_meV_per_atom": 59, "magnetic_order": "ferromagnetic"}, "notes_on_the_results": {"notes": ["At Y1, Y2 and Rh, a coarser mesh of k-points may change the gradient by up to a quarter, or by 0.04 × 10²¹ V/m² where it is small.", "The remaining notes are on the crystal's structure and ground state.", "DFT often gives a metal weak moments that the real one lacks, so this one's may not be real."]}, "run_times": {"this_property": ["r²SCAN single point with electric field gradients (9 atoms, 1,920 k-points, spin-polarised): 7.7 min on 16 vCPUs (Intel Xeon).", "r²SCAN single point with electric field gradients on a coarser k-mesh as a check (9 atoms, 864 k-points, spin-polarised): 2.8 min on 16 vCPUs (Intel Xeon).", "Together these used 2.8 vCPU-hours."]}}